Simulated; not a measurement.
{"formula": "K3Cm(PO4)2", "space_group": "P2_1/m", "property": "relaxed structure and formation energy", "method": {"name": "r²SCAN", "program": "dft", "known_error": "On compounds of Pa to Cm in our tests, with or without rVV10, it missed over 50 measured formation enthalpies by 0.07 to 0.08 eV per atom and 147 volumes by 2.2% on average."}, "notes": ["DFT took every step of the relaxation. No distortion of lower symmetry was looked for, except any that an order of spins or orbitals brings, so the crystal may be unstable against one.", "The values with spin–orbit coupling rest on a further run, with no atom moved and the spins started along c. All the others leave it out. With Pa to Cm we haven't tested the coupling's effect on the formation energy against measurement, and it can differ much between functionals and between programs.", "The hull is built from a list of measured and predicted phases of these elements, in the same method. Most of those were relaxed by a learned potential and then loosely by DFT, which in a few left the potential's cell as it was.", "In our tests the cohesive energies of Th to Cm missed by up to 1 eV per atom.", "The density takes Cm's mass number as 247.", "A label such as K1 counts that element's sites, in the structure's order.", "Our list of phases has no other structure of this formula, so none was compared.", "Nearly all the compounds of Cm from which the hull is built are copies of like elements' compounds, so a missing competing phase is likelier than usual.", "Curium has no stable isotope, so this crystal is radioactive.", "The gap in r²SCAN is typically 20 to 30% too narrow, by our tests.", "With spin–orbit coupling a gap in r²SCAN is usually too narrow, so it needn't be nearer the real one than the gap without.", "r²SCAN can choose the wrong magnetic order, or give one to a crystal that really has none."], "caution": "Some of these results are doubtful; see the notes after them.", "structure": {"cell": {"a": 7.424, "b": 5.649, "c": 9.527, "beta": 90.83}, "sites": [["K", "2e", 0.0073, 0.25, 0.1903], ["K", "2e", 0.2999, 0.25, 0.9172], ["K", "2e", 0.8629, 0.25, 0.593], ["Cm", "2e", 0.5066, 0.25, 0.292], ["P", "2e", 0.3051, 0.25, 0.5742], ["P", "2e", 0.7348, 0.25, 0.9134], ["O", "2e", 0.216, 0.25, 0.4262], ["O", "2e", 0.5105, 0.25, 0.5525], ["O", "2e", 0.678, 0.25, 0.069], ["O", "2e", 0.9391, 0.25, 0.8996], ["O", "4f", 0.2484, 0.0268, 0.6562], ["O", "4f", 0.3447, 0.5272, 0.1598]], "relaxed_in": "r²SCAN", "before_relaxation": {"source": "a guess, made by putting other elements into another crystal's structure, with its cell estimated from like compounds, by learned potentials and a fit to DFT's volumes", "space_group": "P2_1/m", "cell": {"a": 7.463, "b": 5.653, "c": 9.561, "beta": 90.92}, "sites": [["K", "2e", 0.005, 0.25, 0.1905], ["K", "2e", 0.2964, 0.25, 0.9165], ["K", "2e", 0.8587, 0.25, 0.5913], ["Cm", "2e", 0.505, 0.25, 0.2905], ["P", "2e", 0.3077, 0.25, 0.5731], ["P", "2e", 0.7333, 0.25, 0.9133], ["O", "2e", 0.2165, 0.25, 0.4262], ["O", "2e", 0.5099, 0.25, 0.5484], ["O", "2e", 0.6781, 0.25, 0.0685], ["O", "2e", 0.9353, 0.25, 0.8995], ["O", "4f", 0.254, 0.0285, 0.6558], ["O", "4f", 0.3453, 0.5286, 0.1598]]}}, "values": {"formation_energy_eV_per_atom": -2.771, "energy_above_hull_meV_per_atom": 0, "cohesive_energy_eV_per_atom": 5.33, "band_gap_eV": 4.5, "gap_is_direct": true, "least_direct_gap_eV": 4.5, "density_g_per_cm3": 4.61, "volume_Å3_per_atom": 14.27, "magnetic_order": "antiferromagnetic", "kind_of_order_is_decided_in_this_method": false, "net_moment_μB_per_formula_unit": 0.0, "formation_energy_with_spin_orbit_eV_per_atom": -2.764, "band_gap_with_spin_orbit_eV": 3.78, "dimensions_of_bonding": 3, "is_polar": false, "nearest_neighbours_Å": {"P–O": 1.52, "Cm–O": 2.33, "K–O": 2.64}, "neighbours": {"K1": "9 O at 2.69 to 2.98 Å", "K2": "10 O at 2.68 to 3.14 Å", "K3": "11 O at 2.64 to 3.18 Å", "Cm": "7 O at 2.33 to 2.52 Å [2 more O at 3.19 Å]", "P1 and P2": "4 O at 1.52 to 1.55 Å", "O1, O3, O5 and O6": "1 P at 1.55 Å, 1 Cm at 2.33 to 2.52 Å and 4 K at 2.69 to 3.18 Å", "O2": "1 P at 1.54 Å, 1 Cm at 2.48 Å and 1 K at 2.64 Å", "O4": "1 P at 1.52 Å and 5 K at 2.68 to 2.98 Å"}, "shortest_distances_of_other_pairs_Å": {"K–P": 3.21, "K–K": 3.41, "K–Cm": 3.75}, "lowest_mixture_of_other_formulas": [{"formula": "K3Cm5(PO4)6", "space_group": "C2/c", "share_of_atoms": 0.543, "formation_energy_eV_per_atom": -3.011, "structure_is_by_analogy": true}, {"formula": "K3PO4", "space_group": "Pnma", "share_of_atoms": 0.457, "formation_energy_eV_per_atom": -2.393, "structure_is_from": "the Materials Project"}], "energy_above_that_mixture_meV_per_atom": -42}, "notes_on_the_results": {"notes": ["The lowest orders that were compared lie within 1 meV per magnetic atom of each other, so in this method the crystal would order only below about 10 K, if at all, unless other pairs of spins couple more strongly.", "Through its 7 O, Cm shares an edge with 1 P, and corners with 5 P. Through its 4 O, P1 shares an edge with 1 Cm, and corners with 2 Cm. Through its 4 O, P2 shares corners with 3 Cm. That count leaves out K.", "The formation energy is relative to bcc K, antiferromagnetic distorted double hcp Cm, black P (measured enthalpies usually start from red P or else from white P, which lies higher) and O₂ molecules.", "The relaxed crystal is itself among the listed phases, one built by analogy with a form of K₃NdP₂O₈.", "The magnetic order is undecided, since the lowest states are too close to rank with confidence.", "The gap depends on the order: in r²SCAN and on the same k-points, another state, with a net moment of 7.0 μB per formula unit, has a gap that is 0.08 eV narrower.", "The band gap is direct, at the zone-boundary point k = (0.5, 0, 0). The conduction bands are as low at the zone-boundary point k = (0.5, 0, −0.5), to within 0.01 eV. Here k is in the reciprocal axes of the conventional cell."]}, "run_times": {"relaxation_and_ground_state": ["r²SCAN single point, 13 runs (spin-polarised): from 8 s (28 atoms, 24 k-points, light settings) to 2.1 min (28 atoms, 96 k-points) on 16 vCPUs, summing to 6.9 min.", "r²SCAN single point, 3 runs (28 atoms, spin-polarised, light settings): from 50 s (16 k-points) to 78 s (18 k-points) on 4 vCPUs (Intel Xeon), summing to 3.0 min.", "r²SCAN relaxation (28 atoms, 24 k-points, spin-polarised, 8 steps): 58 s on 16 vCPUs (AMD EPYC).", "r²SCAN single point with band energies, 3 runs (28 atoms, spin-polarised): from 74 s (18 k-points, bands at 12 k-points) to 2.5 min (96 k-points, bands at 35 k-points) on 16 vCPUs, summing to 5.0 min.", "r²SCAN+SOC single point with band energies, 2 runs (28 atoms, 18 k-points): 1.7 min (bands at 12 k-points) and 92 min (with a search for the band edges over many further k-points) on 16 vCPUs.", "Together these used 28 vCPU-hours."]}}